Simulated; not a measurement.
{"formula": "Rb2NaTiCl6", "space_group": "Immm", "property": "band gap", "method": {"name": "HSE06, without phonons or spin–orbit coupling", "program": "dft", "known_error": "In our tests on 44 magnetic insulators of 3d metals, HSE06 missed the measured gap, mostly an edge of absorption, by 0.7 eV on average, and was usually too wide."}, "notes": ["Excitations within a partly filled d shell can absorb light far below this gap.", "Coordinates of k are in the reciprocal axes of the conventional cell.", "The remaining notes are on the crystal's structure and ground state.", "r²SCAN+U+rVV10 can choose the wrong magnetic order, or give one to a crystal that really has none.", "A U can give moments to a compound with one d electron that really has none, as it does the metal SrVO₃, and VO₂, whose ions really pair.", "With a U, an order of the d orbitals can distort a crystal far more than it really does."], "caution": "The crystal's structure or ground state is in some doubt; see the notes after the results.", "values": {"band_gap_eV": 2.56, "gap_type": "direct", "valence_top_at": "zone-boundary point k = (0, 0, 1)", "conduction_bottom_at": "zone-boundary point k = (0, 0, 1)", "least_direct_gap_eV": 2.56, "sizes_of_the_largest_moments_within_atomic_spheres_μB": {"Ti": 0.82}}, "structure": {"cell": {"a": 7.154, "b": 7.223, "c": 10.224}, "sites": [["Rb", "4i", 0, 0, 0.2508], ["Na", "2b", 0, 0.5, 0.5], ["Ti", "2d", 0.5, 0, 0.5], ["Cl", "4j", 0.5, 0, 0.2611], ["Cl", "8n", 0.2371, 0.2618, 0]], "relaxed_in": "r²SCAN+U+rVV10 (U = 1.4 eV on Ti)", "starting_structure": "a calculated one from the Alexandria database"}, "ground_state": {"method": "r²SCAN+U+rVV10", "program": "dft", "energy_above_hull_meV_per_atom": 0, "band_gap_eV": 1.57, "magnetic_order": "ferromagnetic", "kind_of_order_is_decided_in_this_method": false}, "notes_on_the_results": {"notes": ["Both edges belong to the majority spin.", "The remaining notes are on the crystal's structure and ground state.", "The crystal's structure is within 0.1 Å of space group Fm-3m.", "The crystal's relaxation began in space group Fm-3m with 10 atoms in the primitive cell, and didn't keep that symmetry.", "The magnetic order is undecided, since the lowest states are too close to rank with confidence. The spins lie 7.2 Å or more apart and hardly couple, so they would be paramagnetic at all but the lowest temperatures.", "The gap depends on the order: in r²SCAN+U+rVV10 and on the same k-points, another state, with opposed spins and no net moment, has a gap that is 0.20 eV wider."]}, "run_times": {"this_property": ["HSE06 single point with band energies (10 atoms, 3×3×3 k-mesh, bands at 5 k-points, spin-polarised): 28 s on 16 vCPUs (Intel Xeon)."]}}